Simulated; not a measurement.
{"formula": "CaCuAlGe2", "space_group": "I-4m2", "property": "orbital make-up of the electronic states", "method": {"name": "r²SCAN, with Löwdin's projections of the states", "program": "our DFT code", "known_error": "In our tests on 61 crystals, our DFT code and VASP agreed within 0.05 eV on a centre and 1 point on a share nine times in ten, but another choice of orbitals often changes a share by 10 to 60% of itself, and typically moves a centre by 0.1 eV, or by 0.3 for an early metal's d and 0.7 for a metal's p."}, "notes": ["Our DFT code projects the states on free atoms' orbitals, made orthogonal by Löwdin's method, and our own script averages over energy, so counts and shares are approximate.", "A shell's centre is the mean energy of the middle 80% of its filled states, over all its element's atoms, and its marks are the means around their 10% and 90% points. Its count includes its share of the bonds, so a formally empty shell has one too.", "Energies are from the Fermi level, and states are counted down to −12 eV, or −17 for Al 3p, Ge 4s and Ge 4p. A shell may have gaps between its marks, so its centre is a mean and needn't be a level. Weight in a distant band can pull a mark far out, and the centre too.", "Densities of states are of both spins, and are converged to about 5%, except beside narrow peaks and in dips. Those at the Fermi level are averaged over about 0.1 eV, so beside a steep edge they take in its tail.", "The rest of the states lies in shells that aren't named, such as most elements' outer s, or in no orbital, as between the atoms. Most metals' empty p shells aren't projected on, so their neighbours' counts and shares take in part of that weight.", "The empty d shell of Ca is projected on for the shares, and not for the counts.", "The d shell of Ca is wide enough to take in part of the neighbours' states, so its weight at the Fermi level can be too high."], "values": {"filled_shells": {"Cu 3d": {"electrons_per_atom": 9.7, "centre_eV": -3.71, "lower_mark_eV": -4.6, "upper_mark_eV": -2.6}, "Al 3p": {"electrons_per_atom": 2.2, "centre_eV": -5.21, "lower_mark_eV": -10.6, "upper_mark_eV": -1.7}, "Ge 4s": {"electrons_per_atom": 1.4, "centre_eV": -9.54, "lower_mark_eV": -11.6, "upper_mark_eV": -3.5}, "Ge 4p": {"electrons_per_atom": 3.4, "centre_eV": -3.78, "lower_mark_eV": -7.2, "upper_mark_eV": -1.2}}, "states_at_the_fermi_level_per_eV_per_atom": 0.35, "mean_states_per_eV_per_atom_in_ranges_from_the_fermi_level": {"−1.5 to 0 eV": 0.22, "−0.3 to 0 eV": 0.25, "0 to 0.3 eV": 0.4, "0 to 1.5 eV": 0.34}, "shares_at_the_fermi_level_percent": {"Ge 4p": 31, "Ca 3d": 21, "Ge 4s": 15, "Al 3p": 12, "Cu 3d": 7, "the rest": 14}, "states_at_the_fermi_level_per_eV_per_atom_of_its_element": {"Ca 3d": 0.37, "Cu 3d": 0.12, "Al 3p": 0.21, "Ge 4s": 0.13, "Ge 4p": 0.28}}, "structure": {"cell": {"a": 4.137, "c": 10.797}, "sites": [["Ca", "2a", 0, 0, 0], ["Cu", "2c", 0, 0.5, 0.25], ["Al", "2d", 0, 0.5, 0.75], ["Ge", "4e", 0, 0, 0.383]], "relaxed_in": "r²SCAN", "starting_structure": "a calculated one from the Alexandria database"}, "ground_state": {"method": "r²SCAN", "program": "our DFT code", "energy_above_hull_meV_per_atom": 68, "magnetic_order": "none"}, "notes_on_the_results": {"notes": ["Within 1.5 eV of the Fermi level the density of states, per eV and atom and averaged over about 0.1 eV, is highest (0.41) at +0.10 eV. Within 1.5 eV of the Fermi level it is lowest (0.20) at −0.65 eV."]}, "run_times": {"this_property": ["Our DFT code, r²SCAN single point with density of states, 2 runs (5 atoms, 9×9×9 k-mesh, 17×17×17 k-mesh for the density of states): 37 to 43 s each on 4 vCPUs (AMD EPYC).", "Of these, the runs added for the analysis of the shells (methods run: r²SCAN) used 2.5 vCPU-minutes.", "Of these, the runs added for the analysis of the Fermi level (methods run: r²SCAN) used 2.9 vCPU-minutes.", "A calculation may also rest on runs that weren't added for it."]}}